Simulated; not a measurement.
{"formula": "HfP2Se6", "space_group": "R3", "property": "effective masses", "method": {"name": "r²SCAN+rVV10 without spin–orbit coupling or phonons, as the bare bands' conductivity masses, averaged over each edge's carriers at 300 K", "program": "The DFT code and BoltzTraP2 26.3.1", "known_error": "In our tests against HSE06 with spin–orbit coupling, r²SCAN's mean masses were 8% off for the electrons of 12 semiconductors and 13% off for the holes of nine, which were mostly too light."}, "notes": ["A carrier's mass is the harmonic mean over directions.", "The distance to the next band is the least at one k-point, among the states within 0.1 eV of the edge.", "Coordinates of k are in the reciprocal axes of the conventional cell.", "The remaining notes are on the crystal's structure and ground state.", "The gap in r²SCAN+rVV10 is typically 20 to 30% too narrow, by our tests."], "values": {"electron_mass_mₑ": 1.7, "electron_masses_by_direction_mₑ": {"in the ab plane": 1.4, "along c": 3.5}, "electron_density_of_states_mass_mₑ": 4.9, "effective_density_of_conduction_states_at_300_K_per_cm3": 2.7e+20, "conduction_bottom_at": "near k = (0.29, 0.24, 0.13)", "distance_to_the_next_conduction_band_eV": 0.4, "hole_mass_mₑ": 1.7, "hole_masses_by_direction_mₑ": {"in the ab plane": 1.2, "along c": 6.3}, "hole_density_of_states_mass_mₑ": 5.3, "effective_density_of_valence_states_at_300_K_per_cm3": 3e+20, "valence_top_at": "near k = (0.6, −0.3, 0.99)", "distance_to_the_next_valence_band_eV": 0.22}, "structure": {"cell": {"a": 6.446, "c": 20.14}, "sites": [["Hf", "3a", 0, 0, 0], ["P", "3a", 0, 0, 0.2774], ["P", "3a", 0, 0, 0.3871], ["Se", "9b", 0.0059, 0.3609, 0.7517], ["Se", "9b", 0.0091, 0.6427, 0.5801]], "relaxed_in": "r²SCAN+rVV10", "starting_structure": "a calculated one from the Open Quantum Materials Database"}, "ground_state": {"method": "r²SCAN+rVV10", "program": "dft", "energy_above_hull_meV_per_atom": 0, "magnetic_order": "none"}, "run_times": {"this_property": ["r²SCAN+rVV10 single point with band energies, 2 runs (9 atoms, 50 k-points): 9 s (bands at 2 k-points) and 29 s (bands at 43 k-points) on 4 vCPUs (AMD EPYC).", "r²SCAN+rVV10 single point with band energies, 4 runs (9 atoms, 50 k-points): from 19 s (bands at 260 k-points) to 24 s (bands at 258 k-points) on 16 vCPUs (AMD EPYC), summing to 87 s.", "BoltzTraP2, band interpolation and Boltzmann transport (9 atoms, 5 bands, 533 irreducible k-points): 8 s on 4 vCPUs (AMD EPYC).", "Together these used 26 vCPU-minutes."]}}